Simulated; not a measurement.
{"formula": "NiIrB", "space_group": "Fdd2", "property": "Bader charges", "method": {"name": "r²SCAN, with Bader's analysis of the density", "program": "our DFT code", "known_error": "In our tests on over 100 crystals, our DFT code's and VASP's mean charges of an element differed by 0.01 e in the median, and by about 0.3 e at most, in perchlorates, where our DFT code's match a calculation with all the electrons."}, "notes": ["A Bader charge is not an oxidation state: in a salt it's usually smaller, and in an alloy it also counts how the atoms share the space.", "Our own script averages the atoms' charges, and gives any maximum of the density on a bond between two like atoms of a non-metal or metalloid to those atoms.", "Electrons between the atoms, as in an electride, count as an atom's unless the density has a maximum there.", "The values leave out spin–orbit coupling."], "caution": "The crystal's structure or ground state is in some doubt; see the notes after the results.", "values": {"mean_charges_e": {"Ni": 0.26, "Ir": -0.44, "B": 0.18}, "mean_basin_volumes_Å3": {"Ni": 11.1, "Ir": 15.9, "B": 6.3}}, "structure": {"cell": {"a": 8.402, "b": 9.746, "c": 6.524}, "sites": [["Ni", "16b", 0.0746, 0.1143, 0], ["Ir", "16b", 0.0272, 0.1356, 0.4266], ["B", "16b", 0.0483, 0.2217, 0.7108]], "relaxed_in": "r²SCAN", "starting_structure": "a calculated one, made by putting other elements into a structure from the Materials Project or the Crystallography Open Database and relaxing it with the learned potential PET-OMat"}, "ground_state": {"method": "r²SCAN", "program": "our DFT code", "energy_above_hull_meV_per_atom": 24, "magnetic_order": "ferromagnetic", "kind_of_order_is_decided_in_this_method": false}, "notes_on_the_results": {"notes": ["The remaining notes are on the crystal's structure and ground state.", "The magnetic order is undecided, since the lowest states are too close to rank with confidence. DFT often gives a metal weak moments that the real one lacks, so this one's may not be real."]}, "run_times": {"this_property": ["Our DFT code, r²SCAN single point with Bader charges (12 atoms, 720 k-points, spin-polarised): 74 s on 16 vCPUs (AMD EPYC)."]}}